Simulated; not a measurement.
{"formula": "SrLa5F17", "space_group": "Cm", "property": "Bader charges", "method": {"name": "r²SCAN, with Bader's analysis of the density", "program": "our DFT code", "known_error": "In our tests on over 100 crystals, our DFT code's and VASP's mean charges of an element differed by 0.01 e in the median, and by about 0.3 e at most, in perchlorates, where our DFT code's match a calculation with all the electrons."}, "notes": ["A Bader charge is not an oxidation state: in a salt it's usually smaller, and in an alloy it also counts how the atoms share the space.", "Our own script averages the atoms' charges, and gives any maximum of the density on a bond between two like atoms of a non-metal or metalloid to those atoms.", "The remaining notes are on the crystal's structure and ground state.", "The gap of a halide in r²SCAN is typically 25 to 35% too narrow, by our tests."], "structure": {"cell": {"a": 7.11, "b": 12.585, "c": 7.345, "beta": 90.36}, "sites": [["Sr", "2a", -0.0013, 0, -0.0011], ["La", "2a", 0.3422, 0, 0.4693], ["La", "4b", 0.006, 0.3367, 0.9632], ["La", "4b", 0.3191, 0.3262, 0.4651], ["F", "2a", 0.0234, 0, 0.3502], ["F", "2a", 0.2686, 0, 0.783], ["F", "2a", 0.3804, 0, 0.1366], ["F", "2a", 0.6597, 0, 0.8869], ["F", "2a", 0.6791, 0, 0.4496], ["F", "4b", 0.0099, 0.3497, 0.6342], ["F", "4b", 0.1547, 0.163, 0.5162], ["F", "4b", 0.1725, 0.1732, 0.0171], ["F", "4b", 0.2997, 0.3619, 0.147], ["F", "4b", 0.3541, 0.3225, 0.7928], ["F", "4b", 0.4763, 0.1832, 0.3004]], "relaxed_in": "r²SCAN", "starting_structure": "a calculated one from the Alexandria database"}, "values": {"mean_charges_e": {"Sr": 1.74, "La": 2.4, "F": -0.81}, "mean_basin_volumes_Å3": {"Sr": 16.4, "La": 17.2, "F": 13.3}}, "ground_state": {"method": "r²SCAN", "program": "our DFT code", "energy_above_hull_meV_per_atom": 28, "magnetic_order": "none"}, "run_times": {"this_property": ["Our DFT code, r²SCAN single point with Bader charges (23 atoms, 120 k-points): 20 s on 16 vCPUs (AMD EPYC)."]}}